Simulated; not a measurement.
{"formula": "Li4Ce3USe8", "space_group": "R-3m", "property": "magnetic ordering temperature, exchange couplings and magnons", "method": {"name": "r²SCAN fit to collinear orders' energies, with a classical Monte Carlo", "program": "The DFT code and UppASD 6.0.2", "known_error": "Our tests had too few crystals with such spins to give its error."}, "notes": ["These values belong to the calculated collinear order, which may well not be the real one, and another order would have others.", "The Curie–Weiss temperature is much rougher than an ordering temperature, and can have the wrong sign where couplings compete.", "The remaining notes are on the crystal's structure and ground state.", "r²SCAN leaves the 4f electron of trivalent Ce at the Fermi level, which can make an insulator a metal. A partly filled 4f shell has several states in r²SCAN, and a calculation can end in one that is up to 0.1 eV per atom above the lowest.", "A partly filled 5f shell has several states in r²SCAN, and a calculation can end in one that is up to 0.1 eV per atom above the lowest, with another gap and another ranking of the magnetic orders.", "The ground state's moments on uranium are the spins alone, without the orbital moments that spin–orbit coupling brings. The real moments on uranium, and their order, may be quite different, or they may vanish.", "r²SCAN puts the filled 5f levels of uranium too high and the empty ones too low, so the real gap may be much wider than r²SCAN's.", "The ground state's two gaps alone don't show whether spin–orbit coupling has inverted the bands.", "With spin–orbit coupling a gap in r²SCAN is usually too narrow, unless the bands are inverted, so it needn't be nearer the real one than the gap without.", "r²SCAN can choose the wrong magnetic order, or give one to a crystal that really has none."], "caution": "Some of these results are doubtful; see the notes after them.", "structure": {"cell": {"a": 8.466, "c": 19.565}, "sites": [["Li", "3a", 0, 0, 0], ["Li", "9e", 0.5, 0, 0], ["Ce", "9d", 0.5, 0, 0.5], ["U", "3b", 0, 0, 0.5], ["Se", "6c", 0, 0, 0.253], ["Se", "18h", 0.1651, 0.8349, 0.5859]], "relaxed_in": "r²SCAN", "starting_structure": "a calculated one from the Alexandria database"}, "values": {"curie_temperature_K": null}, "ground_state": {"method": "r²SCAN", "program": "dft", "energy_above_hull_meV_per_atom": 9, "magnetic_order": "ferromagnetic", "kind_of_order_is_decided_in_this_method": false}, "notes_on_the_results": {"notes": ["Those differ slightly, which adds to the error of any difference between the runs, and can by itself fail a check.", "The fit is too poor for any of the figures below to be given as a value. Such a misfit comes from couplings of more than two spins, from orbitals that are filled differently in different orders, or from longer couplings than could be fitted.", "The couplings are from the energies of collinear orders, with the relaxed crystal held. 22 runs were made, in cells of up to 32 atoms, of which 5 are left out, for moments that changed their sizes or directions. The k-meshes have 24 to 64 points.", "They are fitted to E = −Σ J e·e over pairs of unit vectors, so a positive J favours parallel spins. There are 7 couplings, out to 8.2 Å, which take in those of longer bonds. Of the couplings, 6 are too small to tell from none, and taken as none. The fit has no separate term for 2 bonds within that reach, the shortest at 8.15 Å, so their couplings are either missing or taken in by others. The fit misses the energies by 11 meV per spin, where those energies span 52 meV per spin. The spins are Ce 1.0 and U 3.0 μB, by the orders' net moments. Spin–orbit coupling is left out, and the functional describes the f moments of Ce and U badly, so what follows may be far from the truth.", "The chief couplings in meV, each with the first atom's number of such neighbours: Ce–Ce +6.81 (4 at 4.23 Å).", "All of one atom's couplings add up to: Ce +27.2, U 0.00 meV.", "In the model this order is stable against every small turn, so no spiral, canting or other order lies lower.", "In a classical Monte Carlo (UppASD) it orders at 42 K, against 105 K in mean field. In one direction its order has next to no stiffness, since its layers or chains are hardly coupled or since couplings cancel, and a lone layer or chain of such spins never quite orders. So the Monte Carlo's figure is only an estimate: the temperature at which the order spreads across the finite sample that was simulated, or across one of its layers. Whether and where the real crystal orders would depend on its anisotropy and on quantum fluctuations, which are left out. The Curie–Weiss temperature is +26 K for these classical spins.", "Magnons, by UppASD's linear spin-wave theory without anisotropy: their band is 82 meV wide, and some spins twist almost freely, at least in one direction, so no stiffness is given for the long waves.", "With the same couplings, quantum spins that all had one S would have mean-field and Curie–Weiss temperatures (S + 1)/S times as large as these classical ones. But the model's moments differ in size, and if the real spins do too, no such factor holds.", "The remaining notes are on the crystal's structure and ground state.", "The magnetic order is undecided, since the lowest states are too close to rank with confidence.", "The gap depends on the order: in r²SCAN and on the same k-points, another state, with opposed spins and no net moment, has a gap that is 0.10 eV wider."]}, "run_times": {"this_property": ["r²SCAN single point, 2 runs (16 atoms, 4×4×4 k-mesh, spin-polarised): 74 to 93 s each on 4 vCPUs (AMD EPYC).", "r²SCAN single point, 17 runs (spin-polarised): from 58 s (32 atoms, 36 k-points) to 22 min (32 atoms, 30 k-points) on 16 vCPUs (AMD EPYC), summing to 1.9 h.", "r²SCAN single point, with its SCF unconverged (32 atoms, 36 k-points, spin-polarised): 3.2 min on 16 vCPUs (AMD EPYC).", "r²SCAN single point, 3 runs (32 atoms, spin-polarised): from 52 s (24 k-points) to 1.7 min (36 k-points) on 16 vCPUs (AMD EPYC), summing to 3.6 min.", "UppASD, classical Heisenberg Monte Carlo temperature scan with the model's ground state and spin waves (4 spins and 6 couplings per cell, supercells of some thousands of spins): 33 s on 16 vCPUs (AMD EPYC).", "Together these used 32 vCPU-hours."]}}